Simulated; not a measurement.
{"material": "amorphous Ti₀.₉Hf₀.₁O₁.₂₂N₀.₅₂ on GaN", "family": "amorphous insulators on GaN and silicon carbide", "design": {"channel": "GaN", "host": "Ti", "guest": "Hf", "share": 0.1, "nitrogen": 0.3}, "what": "one cell of amorphous Ti₀.₉Hf₀.₁O₁.₂₂N₀.₅₂", "formula": "Hf4Ti35N20O48", "method": "Quenched from the melt with the learned potential PET-MAD, which also gave the vibrations, and relaxed with its cell in r²SCAN (our DFT code). The gap with vibrations is from one snapshot, so its difference from the gap at rest is noisy. A gap is at Γ. It passes over one filled level for every 20 anions, and up to as many empty ones that are spread over fewer than ten atoms. The optical permittivity is from r²SCAN in VASP.", "check_against_measurements": {"summary": "Barriers for holes were compared with 18 photoemission values from three groups, mostly of simple oxides on GaN. A change of insulator within one group's values was 0.63 eV off, against 1.03 eV for predicting no change, but among the metal oxides alone it was hardly better than predicting no change. Barriers for electrons failed the same check (1.6 eV off, no better than no change), and oxynitrides, the interface's own dipole and the other properties are unchecked.", "properties": {"barrier for holes": {"bar": "missed, with an error in a change of 0.63 eV, where 0.5 was allowed and predicting no change gives 1.03", "least_change_taken_as_resolved": "0.65 eV"}}, "failed": {"barrier for electrons": "an error in a change of 1.63 eV, against a bar of 0.50 and 1.60 for predicting no change"}}, "known_limit": "Against 12 measured cases on GaN and SiC, ten of this method's conduction edges were within about 0.8 eV, as often high as low. MgO's was about 3 eV too low, and that of an oxide of Al and Ti 1.5 eV too high. So a change in the barrier for electrons between insulators was no better than predicting none.", "caveats": ["By our own rule, a cell is partly crystallised if its cations' strongest Bragg peak is over half a perfect crystal's. Glassy ones have 0.15 to 0.4 of it, and some lie between.", "The hybrid's gaps of these glasses can miss those of real films by about 2 eV either way. Silica's is 9.9 eV against a measured 8.9 (Afanas'ev and Stesmans, 2000), and MgO's barriers on GaN are 2.3 eV for holes and 0.1 for electrons, against a measured 1.2 and 2.8 (Supardan and colleagues, 2019)."], "quench_ps": 13.8, "partly_crystallised": false, "gap_ev": {"r2scan": 2.184, "hse06": 3.094, "dielectric_dependent_pbe0": 3.115, "dielectric_dependent_pbe0_with_vibrations": 3.167}, "cations": {"Hf": {"anions_around": 6.75, "median_bond_angstrom": 2.155}, "Ti": {"anions_around": 5.371, "median_bond_angstrom": 1.949}}, "largest_force_left_ev_angstrom": 0.046, "structure_from_learned_potential": {"lattice_angstrom": [[10.964, 0.0, 0.0], [0.0, 10.964, 0.0], [0.0, 0.0, 10.964]], "sites_fractional": [["O", 0.2258, 0.6945, 0.3791], ["Ti", 0.118, 0.3513, 0.5421], ["O", 0.5259, 0.3318, 0.5583], ["O", 0.3332, 0.8228, 0.7899], ["Ti", 0.6216, 0.9225, 0.7166], ["Ti", 0.2574, 0.1928, 0.073], ["Ti", 0.8613, 0.9463, 0.3757], ["Ti", 0.354, 0.7434, 0.4767], ["Ti", 0.8884, 0.9397, 0.6697], ["Ti", 0.789, 0.4743, 0.4791], ["N", 0.2194, 0.0385, 0.6977], ["N", 0.8786, 0.0403, 0.5337], ["O", 0.7651, 0.8195, 0.6735], ["O", 0.327, 0.9889, 0.9681], ["O", 0.0094, 0.9842, 0.7865], ["O", 0.031, 0.6157, 0.3012], ["O", 0.6585, 0.2407, 0.7523], ["Ti", 0.1279, 0.231, 0.3038], ["O", 0.8555, 0.6362, 0.5147], ["O", 0.2443, 0.3979, 0.6796], ["O", 0.9941, 0.8109, 0.6338], ["O", 0.2725, 0.7216, 0.0258], ["O", 0.5038, 0.9946, 0.311], ["Ti", 0.7377, 0.1495, 0.8827], ["O", 0.4876, 0.0338, 0.7424], ["N", 0.033, 0.2437, 0.6695], ["O", 0.0407, 0.7634, 0.9054], ["O", 0.7659, 0.2849, 0.461], ["N", 0.7671, 0.9233, 0.2062], ["N", 0.6361, 0.5509, 0.4618], ["N", 0.5417, 0.8171, 0.5998], ["O", 0.9456, 0.0696, 0.274], ["Ti", 0.9627, 0.4966, 0.2023], ["Ti", 0.0964, 0.9503, 0.2539], ["Ti", 0.1021, 0.5864, 0.924], ["Ti", 0.4063, 0.9693, 0.1818], ["O", 0.2287, 0.3123, 0.1706], ["N", 0.0007, 0.8627, 0.3809], ["O", 0.4207, 0.1446, 0.1261], ["Ti", 0.9408, 0.8359, 0.0255], ["O", 0.6991, 0.0335, 0.0067], ["Ti", 0.2233, 0.5675, 0.6424], ["O", 0.7544, 0.2093, 0.1983], ["O", 0.6367, 0.2556, 0.9867], ["N", 0.4258, 0.2364, 0.7847], ["O", 0.9336, 0.0012, 0.019], ["O", 0.8469, 0.5181, 0.0838], ["Ti", 0.5271, 0.1818, 0.6441], ["Hf", 0.1417, 0.8339, 0.7487], ["N", 0.3883, 0.6299, 0.6152], ["Ti", 0.4044, 0.5446, 0.0322], ["Ti", 0.3429, 0.0748, 0.8213], ["Ti", 0.8271, 0.0634, 0.1397], ["N", 0.0525, 0.8237, 0.1501], ["O", 0.4753, 0.7218, 0.366], ["Ti", 0.669, 0.8754, 0.0708], ["Ti", 0.895, 0.2138, 0.5567], ["O", 0.1702, 0.0685, 0.3953], ["Ti", 0.3021, 0.3515, 0.837], ["O", 0.1962, 0.755, 0.5835], ["O", 0.6205, 0.6186, 0.6836], ["Ti", 0.4823, 0.7085, 0.742], ["Ti", 0.5586, 0.3509, 0.8568], ["O", 0.3627, 0.9152, 0.4881], ["N", 0.0974, 0.521, 0.5388], ["N", 0.4291, 0.3659, 0.9926], ["Ti", 0.2716, 0.0482, 0.5231], ["Ti", 0.8531, 0.2886, 0.3099], ["O", 0.4766, 0.4621, 0.7642], ["O", 0.7102, 0.8462, 0.4315], ["Hf", 0.1878, 0.6926, 0.1981], ["O", 0.3487, 0.5722, 0.1911], ["N", 0.772, 0.7504, 0.0111], ["O", 0.5668, 0.8401, 0.8456], ["Ti", 0.0888, 0.1365, 0.7798], ["Ti", 0.5147, 0.5037, 0.5879], ["Ti", 0.5573, 0.9253, 0.456], ["Hf", 0.0425, 0.6985, 0.4751], ["Ti", 0.523, 0.2845, 0.1176], ["Ti", 0.3877, 0.8167, 0.9578], ["N", 0.4958, 0.8569, 0.0951], ["N", 0.835, 0.4581, 0.3177], ["N", 0.9971, 0.2666, 0.4332], ["O", 0.1584, 0.098, 0.164], ["Ti", 0.7165, 0.582, 0.0137], ["O", 0.4634, 0.6549, 0.9123], ["N", 0.2114, 0.209, 0.8939], ["Ti", 0.4083, 0.3201, 0.418], ["N", 0.5755, 0.5429, 0.1091], ["N", 0.2307, 0.3078, 0.4145], ["O", 0.6101, 0.0481, 0.5553], ["O", 0.716, 0.4651, 0.8733], ["Hf", 0.5117, 0.5468, 0.2921], ["O", 0.8759, 0.2391, 0.8792], ["O", 0.2657, 0.8853, 0.2315], ["O", 0.9857, 0.4888, 0.8582], ["O", 0.4022, 0.4869, 0.4437], ["Ti", 0.6985, 0.7136, 0.5514], ["O", 0.8401, 0.4009, 0.6434], ["O", 0.3931, 0.1598, 0.5196], ["Ti", 0.8588, 0.3969, 0.8059], ["O", 0.0904, 0.5685, 0.0896], ["O", 0.0003, 0.3296, 0.2104], ["O", 0.2516, 0.4933, 0.9273], ["O", 0.7606, 0.0254, 0.7695], ["O", 0.1673, 0.6455, 0.7755], ["N", 0.4996, 0.3478, 0.2768]]}, "structure_after_r2scan": {"lattice_angstrom": [[10.985, -0.171, -0.051], [-0.171, 10.869, -0.069], [-0.051, -0.069, 11.025]], "sites_fractional": [["O", 0.2302, 0.6995, 0.3826], ["Ti", 0.1235, 0.3524, 0.544], ["O", 0.5289, 0.331, 0.5553], ["O", 0.3075, 0.8745, 0.813], ["Ti", 0.6128, 0.9181, 0.7077], ["Ti", 0.2624, 0.1894, 0.0729], ["Ti", 0.8639, 0.9485, 0.3765], ["Ti", 0.3564, 0.7423, 0.4876], ["Ti", 0.8846, 0.9418, 0.6711], ["Ti", 0.7888, 0.471, 0.4763], ["N", 0.2113, 0.0451, 0.6877], ["N", 0.8793, 0.0415, 0.5363], ["O", 0.7626, 0.8182, 0.6743], ["O", 0.3381, 0.0141, 0.9875], ["O", 0.0036, 0.9854, 0.7923], ["O", 0.0384, 0.614, 0.3033], ["O", 0.6512, 0.2415, 0.7487], ["Ti", 0.1277, 0.2307, 0.3003], ["O", 0.861, 0.634, 0.5104], ["O", 0.2449, 0.3994, 0.6836], ["O", 0.9922, 0.8164, 0.6271], ["O", 0.2629, 0.7264, 0.0238], ["O", 0.5035, 0.9904, 0.3107], ["Ti", 0.7304, 0.1497, 0.8786], ["O", 0.4878, 0.033, 0.7491], ["N", 0.0293, 0.2504, 0.6711], ["O", 0.033, 0.7618, 0.9027], ["O", 0.7666, 0.2813, 0.4561], ["N", 0.763, 0.9247, 0.205], ["N", 0.6392, 0.5532, 0.4547], ["N", 0.5461, 0.8026, 0.5944], ["O", 0.9439, 0.0741, 0.2757], ["Ti", 0.9672, 0.4946, 0.203], ["Ti", 0.0933, 0.9497, 0.2473], ["Ti", 0.1068, 0.5922, 0.9289], ["Ti", 0.4044, 0.9719, 0.1792], ["O", 0.2318, 0.3109, 0.1702], ["N", 0.9993, 0.8635, 0.3783], ["O", 0.4246, 0.1537, 0.1454], ["Ti", 0.9392, 0.8334, 0.0252], ["O", 0.704, 0.0306, 0.0036], ["Ti", 0.2266, 0.5707, 0.6546], ["O", 0.7553, 0.2107, 0.1929], ["O", 0.6302, 0.2563, 0.981], ["N", 0.4194, 0.2374, 0.7784], ["O", 0.9411, 0.0, 0.0286], ["O", 0.8495, 0.5198, 0.0876], ["Ti", 0.5199, 0.1741, 0.6429], ["Hf", 0.1314, 0.8368, 0.7507], ["N", 0.3941, 0.626, 0.6233], ["Ti", 0.4011, 0.538, 0.0332], ["Ti", 0.3373, 0.0622, 0.8258], ["Ti", 0.8283, 0.0641, 0.1386], ["N", 0.0488, 0.815, 0.15], ["O", 0.476, 0.7303, 0.3695], ["Ti", 0.6665, 0.8738, 0.0697], ["Ti", 0.8957, 0.2168, 0.5567], ["O", 0.1696, 0.0671, 0.3907], ["Ti", 0.2947, 0.3443, 0.8415], ["O", 0.1995, 0.7539, 0.5913], ["O", 0.6416, 0.6078, 0.6754], ["Ti", 0.5096, 0.6763, 0.7493], ["Ti", 0.5508, 0.345, 0.8518], ["O", 0.3647, 0.9147, 0.4932], ["N", 0.1023, 0.5226, 0.5448], ["N", 0.4218, 0.3589, 0.992], ["Ti", 0.268, 0.0458, 0.5191], ["Ti", 0.8549, 0.2849, 0.3098], ["O", 0.4927, 0.4761, 0.7656], ["O", 0.7143, 0.8458, 0.4288], ["Hf", 0.1913, 0.6937, 0.2012], ["O", 0.3497, 0.5757, 0.1893], ["N", 0.7678, 0.7496, 0.0083], ["O", 0.5552, 0.829, 0.8376], ["Ti", 0.0892, 0.136, 0.7718], ["Ti", 0.5201, 0.499, 0.5785], ["Ti", 0.5558, 0.911, 0.4471], ["Hf", 0.0482, 0.6985, 0.4761], ["Ti", 0.5248, 0.2907, 0.118], ["Ti", 0.3854, 0.8146, 0.9541], ["N", 0.4917, 0.859, 0.0909], ["N", 0.839, 0.4557, 0.3184], ["N", 0.0003, 0.2671, 0.4345], ["O", 0.157, 0.0983, 0.164], ["Ti", 0.7202, 0.5782, 0.0158], ["O", 0.4467, 0.6532, 0.9124], ["N", 0.207, 0.2019, 0.8949], ["Ti", 0.4093, 0.3188, 0.4142], ["N", 0.5731, 0.5415, 0.1053], ["N", 0.2328, 0.3102, 0.4134], ["O", 0.6, 0.0379, 0.5573], ["O", 0.7215, 0.4687, 0.8743], ["Hf", 0.5123, 0.5528, 0.2908], ["O", 0.8667, 0.2438, 0.8782], ["O", 0.2621, 0.8865, 0.2294], ["O", 0.9902, 0.4941, 0.8554], ["O", 0.4069, 0.489, 0.4416], ["Ti", 0.7087, 0.7126, 0.5447], ["O", 0.8379, 0.3996, 0.6416], ["O", 0.3928, 0.1597, 0.515], ["Ti", 0.8586, 0.4013, 0.8043], ["O", 0.0944, 0.563, 0.0918], ["O", 0.0024, 0.3278, 0.2107], ["O", 0.249, 0.4893, 0.9287], ["O", 0.7545, 0.0259, 0.7652], ["O", 0.1819, 0.6567, 0.7875], ["N", 0.5031, 0.3551, 0.2771]]}, "run_times": ["r²SCAN and HSE06 on the channel's crystal in our DFT code (4 atoms): 11 s on 16 vCPUs (Intel Xeon).", "melt, quench and vibrations of the glass with PET-MAD, 6 runs (107 atoms): 2,542 to 2,657 s each on 4 vCPUs (AMD EPYC).", "r²SCAN relaxation of the glass in our DFT code, 5 runs (107 atoms): 123 to 407 s each on 16 vCPUs (AMD EPYC).", "levels of the glass in our DFT code, once with HSE06 and twice with dielectric-dependent PBE0, 5 runs (107 atoms): 309 to 614 s each on 16 vCPUs (AMD EPYC).", "r²SCAN relaxation of the glass in our DFT code, with no result: 246 s on 16 vCPUs (AMD EPYC).", "melt and quench of the insulator on the channel with PET-MAD, 10 runs (288 atoms): 973 to 1,714 s each on 16 vCPUs (AMD EPYC, Intel Xeon).", "r²SCAN relaxation of the stack in our DFT code, 10 runs (378 atoms): 378 to 1,213 s each on 16 vCPUs (AMD EPYC, Intel Xeon)."]}